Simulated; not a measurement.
{"formula": "BaGeTeO6", "space_group": "P312", "property": "point defect", "of": {"defect": "Te on Ge's site"}, "method": {"name": "r²SCAN supercell at one k-point, searched from several starting structures in PBEsol, relaxed in VASP, given its energies by single points in our DFT code, corrected for its size, and set against HSE06's band edges", "program": "VASP 6.6.1 for the supercells' structures, with our DFT code for their energies, our DFT code for the band edges and the permittivity, and pydefect 0.10.1 for the correction", "known_error": "This sort of defect wasn't checked systematically, but donors' levels deeper than 0.1 eV were 0.4 eV from measured ones on average, and anion vacancies' 0.6 eV; formation energies were 0.5 eV off for Schottky and Frenkel pairs, nearly all in halides, and a like calculation of neutral oxygen vacancies was 0.8 eV off. All those tests but the oxygen vacancies' had VASP's energies for the supercells, and not our DFT code's. The cells weren't relaxed again in our DFT code, which would usually change the energies only slightly. A capture's relaxation and emission peak are more sensitive to that."}, "notes": ["Charges from +2 to 0 were calculated, in a supercell of 72 atoms whose images lie 10.2 Å apart. There, at one mean-value k-point, away from Γ, VASP relaxed ten defect structures with PBEsol, and then, with r²SCAN, the best at each charge that the defect held. A relaxation stops, often at its first step in the second functional, once it is predicted to gain under 4 meV more in the first or 8 meV in the second, and that gain is counted. One that runs out of steps may have up to 50 meV left. The size correction (after Kumagai and Oba) uses a static permittivity of 7.8 to 10.6 by axis.", "The remaining notes are on the crystal's structure and ground state.", "The gap in r²SCAN is typically 20 to 30% too narrow, by our tests."], "caution": "Some of these results are doubtful; see the notes after them.", "values": {"host_band_gap_eV": 5.03, "stable_charges": [2, 0], "further_charges_may_be_stable": true, "transition_levels": [{"charges": "+2/0", "above_valence_band_eV": 3.14, "below_conduction_band_eV": 1.89}], "formation_energy_with_fermi_level_at_valence_band_top_eV": {"+2": -4.61, "+1": -1.4, "0": 1.67}, "formation_energy_with_fermi_level_in_mid_gap_eV": 0.42, "growth_for_these_energies": {"favours_the_defect": "most", "chemical_potentials_from_elements_at_0_K_eV": {"Te": -1.23, "Ge": -3.75}, "in_equilibrium_with": ["solid BaTe₂O₆ from the Materials Project"]}, "opposite_growth": {"chemical_potentials_from_elements_at_0_K_eV": {"Te": -1.83, "Ge": -3.42}, "in_equilibrium_with": ["O₂ gas at 1000 K and 1 bar", "solid BaGe₄O₉ from the Materials Project", "solid BaGeO₃ from OQMD"], "adds_to_formation_energy_eV": 0.93}, "capture_of_a_carrier": {"charge_before": 0, "captures": "hole", "zero_phonon_line_eV": 3.06, "relaxation_energy_eV": null, "mean_phonon_energy_meV": null, "huang_rhys_factor": null, "classical_barrier_to_nonradiative_capture_eV": null, "emission_peak_if_radiative_eV": null, "emission_width_at_300_K_eV": null}}, "structure": {"cell": {"a": 5.11, "c": 5.848}, "sites": [["Ba", "1a", 0, 0, 0], ["Ge", "1d", "1/3", "2/3", 0.5], ["Te", "1f", "2/3", "1/3", 0.5], ["O", "6l", 0.0039, 0.3885, 0.6856]], "relaxed_in": "r²SCAN", "starting_structure": "a calculated one, made by putting other elements into a structure from the Materials Project or the Crystallography Open Database and relaxing it with the learned potential PET-OMat"}, "ground_state": {"method": "r²SCAN", "program": "our DFT code", "energy_above_hull_meV_per_atom": 0, "magnetic_order": "none"}, "notes_on_the_results": {"notes": ["Aligned by the mean electrostatic potential, HSE06's valence-band top lies 0.80 eV below r²SCAN's, and its conduction-band bottom 0.33 eV above r²SCAN's, whose gap is 3.89 eV with the supercell's settings. These values leave out spin–orbit coupling, which hardly changes the ground state's gap. Unless it is said below, a deep level stays put while those edges move, so its depth changes by that edge's shift.", "The formation energies and levels are from single points in our DFT code with r²SCAN, at the same k-point, on the structures that VASP relaxed: the perfect cell's and the defect's at charges of +2, +1 and 0. The elements' energies are our DFT code's too, as the chemical potentials are. The structures, the spins, the orbitals that decide which states count and the relaxation that follows a capture are VASP's. So are r²SCAN's own gap and band edges above, and the energy by which the perfect crystal traps a carrier, which therefore compares only roughly with the energies here.", "The level (+2/0) takes more than one electron at once, but there the charge +1 lies 0.07 eV higher, so near that a negative U isn't shown.", "At a charge of +2, it has 6 O at 1.94 Å, where Ge had 6 O at 1.91 Å. At a charge of 0, it has 6 O at 2.05 to 2.24 Å, where Ge had 6 O at 1.91 Å.", "At a charge of 0 the defect can capture a hole from the valence-band top, which frees 3.06 eV. The energy that the atoms then give to phonons is too sensitive to the small forces that were left on the initial structure, so it isn't given, and nor is what follows from it. Any error in HSE06's gap passes into these energies. This capture is at the level (+1/0), 3.06 eV above the valence-band top and 1.96 eV below the conduction-band bottom. That isn't among the levels above, since the state at a charge of +1 misses being stable by 0.07 eV where it comes nearest. In that state, with one unpaired electron and 93% of the atoms' spin on one Te and six O, it has 6 O at 2.04 Å, where Ge had 6 O at 1.91 Å. The hole is taken from its band's edge, though by this method it first traps itself in this crystal, by 0.95 eV, which would lower the zero-phonon line by as much.", "No run was made at a negative charge, since the search stops where PBEsol shows no level of the defect's own for more electrons, so such a state isn't ruled out.", "O₂ is taken as no richer than at 1000 K and 1 bar, and all else is at 0 K. With the Fermi level less than 2.30 eV above the valence-band top its energy is below zero, so it would form until it had pushed the Fermi level back.", "Only the nearest neighbours are listed, so longer bonds may be left out. HSE06 often makes so wide a gap too narrow, by a few tenths of an eV or, in the widest, by over 2 eV, so levels may lie further from one edge or both than is given, and one just inside the true gap may be missed. The edges' error also passes into the formation energies of charged states, and of those with a shallow or localised carrier.", "Another form of this crystal is 3 meV per atom lower, so this one may be unstable to a distortion that this supercell can't hold."]}, "run_times": {"this_property": ["Our DFT code, r²SCAN single point (9 atoms, 81 k-points): 8 s on 4 vCPUs (Intel Xeon).", "Our DFT code, HSE06 single point with band energies (9 atoms, 4×4×4 k-mesh, bands at 1 k-point): 23 s on 16 vCPUs (AMD EPYC).", "Our DFT code, r²SCAN single point with band energies (9 atoms, 180 k-points, bands at 4 k-points): 15 s on 4 vCPUs (AMD EPYC).", "Our DFT code, r²SCAN DFPT Γ-point phonons, permittivity and Born charges with their ground state (9 atoms, 81 k-points, further k-points of its own for the field's response): 20 s on 16 vCPUs (AMD EPYC).", "pydefect, finite-size charge corrections, 10 runs: 2 to 3 s each on 4 vCPUs (AMD EPYC), summing to 23 s.", "Our DFT code, r²SCAN single point, 4 runs (72 atoms, 1 k-point): from 33 s (charged cell) to 3.3 min (spin-polarised, charged cell) on 4 vCPUs (Intel Xeon), summing to 5.2 min.", "Its runs, timed or not, include those on the perfect crystal, and any on an element, but not those behind its hull of competing phases."]}}